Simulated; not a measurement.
{"subject": "A step of wet etching: the Si–Si bond of Si(OH)₃–SiH₃, attacked in water by HF₂⁻, with 1 further water molecule", "context": "The cluster is a free molecule that stands for one site of silicon, with no lattice to hold it. The etchant is met in buffered and dilute HF. Clusters and etchants are crossed systematically, so this needn't be a workable etch, and one step's rate isn't a film's etch rate.", "cluster_smiles": "O[Si:1](O)(O)[SiH3:2]", "etchant_smiles": "[F-:3].F", "numbered_atoms": "1 is the centre, 2 leaves it, and 3 or an atom like it attacks. Protons on N, O, S and halogens are free to move, so the names are of the starting forms.", "total_charge": -1, "method": {"search": "A learned potential (OrbMol-v2), with a correction for the solvent that we fitted to DFT, searched at random for the complexes, intermediates and saddles, with protons passing directly or by way of the other molecules. It kept only paths on which the named etchant breaks the named bond, though a water may bind the centre too, and which leave the cluster's other bonds whole. So an attack by another of the molecules, on another bond or on a capping group may be faster. Most of that search ran on a quicker network that we taught to copy the potential, which then refined the lowest. All structures are closed shells, so no path by way of radicals, or of the solid's own electrons and holes, was searched.", "structures_and_vibrations": "B3LYP-D4 in PySCF, in a C-PCM continuum of water with SMD's radii (but at least 2 Å for metals), then converged the lowest candidates, followed each saddle downhill to both its ends by relaxations in short steps, and gave the vibrations, by differences of its forces. Its basis is def2-SVP on H to F, and def2-TZVP on heavier atoms without the main groups' f functions, with diffuse functions on N, chalcogens and halogens. Every structure, vibration and energy here is from DFT or beyond. ", "energies": "Final energies are single points by PySCF, in the def2-TZVPD basis with density fitting, in SMD's continuum of water at 25 °C, with SMD18's radii for Br and I and at least 2 Å for each metal. Elements past Kr have def2's scalar-relativistic core potentials, and there is no other relativity, no spin–orbit coupling and no counterpoise correction. The second continuum is C-PCM, with 1.2 times the van der Waals radii (1.32 Å for H, and at least 2.4 Å for metals) and no surface tensions. The values in a vacuum are on the same structures. There most ions with two or more negative charges don't bind their last electrons, which only the basis holds in. CCSD(T) is a composite estimate of its basis limit in a vacuum, with ωB97M-V's solvation energy added: Hartree–Fock in quadruple zeta, MP2's correlation extrapolated from triple and quadruple zeta (both by PySCF), and Psi4's DLPNO-CCSD(T) less its local MP2 in triple zeta, with its normal cut-offs, but for a tight one on pairs and looser ones on triples. The bases are jun-cc-pV(n+d)Z for H, B to F and Al to Cl, cc-pwCVnZ for the d block, and aug-cc-pwCVnZ less its highest diffuse shell for the heavier p block, with core potentials from Cu on. The d block's outer cores and the heavier p block's d shells are correlated, and other cores are frozen. On 14 small reactions of ours, the local approximation was 0.014 eV (0.6% of their mean size) from canonical CCSD(T) on average, and at most 0.04 eV (3%), and bound every complex a little too weakly.", "charges_and_bond_orders": "Charges, Wiberg's bond orders (both in intrinsic atomic orbitals) and frontier levels are ωB97M-V's in SMD. Atoms are numbered by their lines in that point's own structure, and angles are in degrees.", "free_energies": "A free energy adds to each method's energy the zero-point and thermal terms of a rigid rotor and harmonic oscillator, with Grimme's free-rotor entropy for soft modes, at 1 mol/L. Each state is the lowest arrangement that was found for it, with no symmetry number or entropy of conformers, so values are for one bond. Changes of conformer and of hydrogen bonds, the moves of protons away from an intermediate's centre or within the reactants' and products' complexes, and a metal's uptake of water are all taken to be fast.", "barriers_and_rates": "The barrier is the largest rise in free energy along the path, from the separate reactants, their complex, or any intermediate that is reached before that rise's top. B3LYP-D4, with estimated thermal terms, judges which minima off the path are so reached. But where such a minimum seemed deep enough to raise the barrier, and its way in lay within about 30 kJ/mol of that top, ωB97M-V at 25 °C settles it for all methods. Every method's barrier is along the path that is lowest by ωB97M-V, which needn't be its own lowest. Rates are Eyring's, with no tunnelling or recrossing. The continuum is that of pure water at 25 °C at every temperature, which is a rough stand-in for a hot or concentrated bath, and its own entropy is counted in the energy. Bringing molecules together costs a gas's entropy here, so a barrier from the separate reactants probably grows too fast with temperature, by roughly 15 kJ/mol in 100 K, and these rates give no reliable activation energy."}, "known_errors": "These calculations missed their check against measurements, in every method. On 31 measured rates of molecules in water, ωB97M-V's barriers are 13 kJ/mol (17%) off on average, which is over a hundredfold in rate. It orders 49 of 53 clearly different pairs of molecules' rates rightly, but its differences are about as far off as the measured ones are large. Against 19 etch rates of Si, Ge and their compounds, each taken as one site's barrier, it's 27 kJ/mol (30%) off, and orders only 16 of 21 clear pairs rightly, so it doesn't predict selectivities. Its 22 activation energies are 30 kJ/mol (51%) too low on average. No molecule tested an oxidation, fluoride's attack on Si, or any bond of Si or Ge but Si–O, and nothing tested HfO₂, ZrO₂, a low-k film or any III–V compound but AlN. For Si–Si and Si–H bonds, ωB97M-V's barriers are 4 kJ/mol (5%) off on average against five etch rates of silicon, in baths with no oxidant. The continuum alone hydrates a small ion too weakly, so with few waters the separate reactants lie too high, by tens of kJ/mol where there are none, and the levels above them are too low. The barrier can still be much higher, with so little water to carry a proton or hydrate the group that leaves. In our own tests, three new searches in place of the one, with an earlier and less thorough way of following them up, moved 102 barriers by 4 kJ/mol (6%) on average, 13 of them by over 10, and by at most 26. Converging and vibrating the structures again in a triple-zeta basis on every atom moved 21 smaller cases' barriers by 1.2 kJ/mol (1.4%) on average, and by at most 4. The forces leave out the grid's response. Adding it, on a finer grid, moved 34 structures' free energies by 0.3 kJ/mol on average (0.4% of a typical barrier), and by at most 3.", "separate_reactants": {"about": "The zero of every level is the cluster alone at 1 mol/L, and the etchant together with its waters at 1 mol/L, each in the continuum.", "cluster": {"centre": "Si2", "centre's_charge": 1.56, "centre's_neighbours": [{"atoms": "Si2–Si5", "group": "SiH₃, which leaves", "length_ang": 2.341, "bond_order": 0.9, "charge": 0.3}, {"atoms": "Si2–O1", "group": "OH", "length_ang": 1.649, "bond_order": 0.74, "charge": -0.91, "hydrogen_bonds_accepted": 0, "angle_from_the_leaving_atom": 114}, {"atoms": "Si2–O3", "group": "OH", "length_ang": 1.648, "bond_order": 0.76, "charge": -0.91, "hydrogen_bonds_accepted": 0, "angle_from_the_leaving_atom": 105}, {"atoms": "Si2–O4", "group": "OH", "length_ang": 1.649, "bond_order": 0.74, "charge": -0.91, "hydrogen_bonds_accepted": 0, "angle_from_the_leaving_atom": 114}], "highest_filled_eV": -10.131, "lowest_empty_eV": 0.69}, "etchant_with_its_waters": {"molecules": "HF₂⁻ + H₂O", "highest_filled_eV": -11.22, "imaginary_modes_counted_as_real_per_cm": ["16i"]}}, "mechanism": "associative: the centre takes a new group, and the bond breaks afterwards", "lowest_path_found": [{"point": "the reactants' complex", "molecules": "Si₂H₆O₃ + HF₂⁻ + H₂O", "free_energy_at_25_C_kJ_per_mol": {"ωB97M-V": 6.8, "PBE0-D3(BJ)": 2.5, "r²SCAN-D4": -2.4, "LC-ωPBE-D3(BJ)": 10.1, "CCSD(T)": 8.9, "ωB97M-V in C-PCM": 5.0}, "energy_without_thermal_terms_by_ωB97M-V_kJ_per_mol": -48.1, "centre": "Si2", "centre's_charge": 1.57, "centre's_neighbours": [{"atoms": "Si2–Si5", "group": "SiH₃, which leaves", "length_ang": 2.348, "bond_order": 0.88, "charge": 0.25}, {"atoms": "Si2–O1", "group": "OH", "length_ang": 1.641, "bond_order": 0.76, "charge": -0.95, "hydrogen_bonds_accepted": 0, "angle_from_the_leaving_atom": 110}, {"atoms": "Si2–O3", "group": "OH", "length_ang": 1.639, "bond_order": 0.76, "charge": -0.94, "hydrogen_bonds_accepted": 0, "angle_from_the_leaving_atom": 111}, {"atoms": "Si2–O4", "group": "OH", "length_ang": 1.652, "bond_order": 0.73, "charge": -0.92, "hydrogen_bonds_accepted": 0, "angle_from_the_leaving_atom": 113}]}, {"point": "saddle 1", "what": "Between the two ends of its descents, Si2–F7 forms.", "unstable_mode_per_cm": "117i", "that_mode_mostly_changes": ["Si2–F7"], "free_energy_at_25_C_kJ_per_mol": {"ωB97M-V": 40.9, "PBE0-D3(BJ)": 47.3, "r²SCAN-D4": 37.6, "LC-ωPBE-D3(BJ)": 50.2, "CCSD(T)": 47.5, "ωB97M-V in C-PCM": 44.3}, "energy_without_thermal_terms_by_ωB97M-V_kJ_per_mol": -21.7, "centre": "Si2", "centre's_charge": 1.54, "centre's_neighbours": [{"atoms": "Si2–Si5", "group": "SiH₃, which leaves", "length_ang": 2.33, "bond_order": 0.89, "charge": 0.3}, {"atoms": "Si2–O1", "group": "OH", "length_ang": 1.67, "bond_order": 0.71, "charge": -0.93, "hydrogen_bonds_accepted": 0, "angle_from_the_leaving_atom": 119}, {"atoms": "Si2–O3", "group": "OH", "length_ang": 1.689, "bond_order": 0.67, "charge": -0.94, "hydrogen_bonds_accepted": 0, "angle_from_the_leaving_atom": 101}, {"atoms": "Si2–O4", "group": "OH", "length_ang": 1.664, "bond_order": 0.72, "charge": -0.92, "hydrogen_bonds_accepted": 0, "angle_from_the_leaving_atom": 118}, {"atoms": "Si2–F7", "group": "F", "length_ang": 2.223, "bond_order": 0.19, "charge": -0.69, "hydrogen_bonds_accepted": 1, "angle_from_the_leaving_atom": 76}]}, {"point": "intermediate 1", "what": "an adduct", "molecules": "Si₂H₆O₃F⁻ + HF + H₂O", "free_energy_at_25_C_kJ_per_mol": {"ωB97M-V": 21.4, "PBE0-D3(BJ)": 27.5, "r²SCAN-D4": 18.6, "LC-ωPBE-D3(BJ)": 30.1, "CCSD(T)": 24.1, "ωB97M-V in C-PCM": 22.0}, "energy_without_thermal_terms_by_ωB97M-V_kJ_per_mol": -43.8, "centre": "Si2", "centre's_charge": 1.57, "centre's_neighbours": [{"atoms": "Si2–Si5", "group": "SiH₃, which leaves", "length_ang": 2.352, "bond_order": 0.87, "charge": 0.26}, {"atoms": "Si2–O1", "group": "OH", "length_ang": 1.694, "bond_order": 0.67, "charge": -0.89, "hydrogen_bonds_accepted": 1, "angle_from_the_leaving_atom": 120}, {"atoms": "Si2–O3", "group": "OH", "length_ang": 1.806, "bond_order": 0.49, "charge": -0.83, "hydrogen_bonds_accepted": 1, "angle_from_the_leaving_atom": 92}, {"atoms": "Si2–O4", "group": "OH", "length_ang": 1.683, "bond_order": 0.71, "charge": -0.92, "hydrogen_bonds_accepted": 0, "angle_from_the_leaving_atom": 123}, {"atoms": "Si2–F7", "group": "F", "length_ang": 1.767, "bond_order": 0.45, "charge": -0.67, "hydrogen_bonds_accepted": 0, "angle_from_the_leaving_atom": 87}]}, {"point": "saddle 2", "what": "Between the two ends of its descents, Si2–Si5 breaks, H11 moves from O4 to Si5, H16 moves from O8 to O4 and H17 moves from F6 to O8.", "unstable_mode_per_cm": "66i", "that_mode_mostly_changes": ["Si2–Si5"], "free_energy_at_25_C_kJ_per_mol": {"ωB97M-V": 48.3, "PBE0-D3(BJ)": 55.2, "r²SCAN-D4": 50.5, "LC-ωPBE-D3(BJ)": 74.0, "CCSD(T)": 51.4, "ωB97M-V in C-PCM": 43.7}, "energy_without_thermal_terms_by_ωB97M-V_kJ_per_mol": -1.8, "centre": "Si2", "centre's_charge": 1.94, "centre's_neighbours": [{"atoms": "Si2–Si5", "group": "SiH₃, which leaves", "length_ang": 3.319, "bond_order": 0.18, "charge": -0.29}, {"atoms": "Si2–O1", "group": "OH", "length_ang": 1.637, "bond_order": 0.75, "charge": -0.91, "hydrogen_bonds_accepted": 0, "angle_from_the_leaving_atom": 80}, {"atoms": "Si2–O3", "group": "OH", "length_ang": 1.637, "bond_order": 0.75, "charge": -0.91, "hydrogen_bonds_accepted": 0, "angle_from_the_leaving_atom": 80}, {"atoms": "Si2–O4", "group": "OH", "length_ang": 1.649, "bond_order": 0.71, "charge": -0.88, "hydrogen_bonds_accepted": 1, "angle_from_the_leaving_atom": 79}, {"atoms": "Si2–F7", "group": "F", "length_ang": 1.619, "bond_order": 0.59, "charge": -0.6, "hydrogen_bonds_accepted": 0, "angle_from_the_leaving_atom": 179}], "other_changing_bonds": [{"atoms": "F6–H17", "length_ang": 0.997, "bond_order": 0.58}, {"atoms": "O8–H17", "length_ang": 1.461, "bond_order": 0.23}]}, {"point": "the products' complex", "molecules": "SiH₃O₃F + SiH₄ + F⁻ + H₂O", "free_energy_at_25_C_kJ_per_mol": {"ωB97M-V": -108.4, "PBE0-D3(BJ)": -89.0, "r²SCAN-D4": -108.6, "LC-ωPBE-D3(BJ)": -90.5, "CCSD(T)": -105.6, "ωB97M-V in C-PCM": -107.8}, "energy_without_thermal_terms_by_ωB97M-V_kJ_per_mol": -163.2, "centre": "Si2", "centre's_charge": 1.98, "centre's_neighbours": [{"atoms": "Si2–Si5", "group": "SiH₄, which leaves", "length_ang": 4.082, "bond_order": 0, "charge": 0.58}, {"atoms": "Si2–O1", "group": "OH", "length_ang": 1.622, "bond_order": 0.78, "charge": -0.95, "hydrogen_bonds_accepted": 0}, {"atoms": "Si2–O3", "group": "OH", "length_ang": 1.634, "bond_order": 0.75, "charge": -0.92, "hydrogen_bonds_accepted": 0}, {"atoms": "Si2–O4", "group": "OH", "length_ang": 1.606, "bond_order": 0.82, "charge": -0.97, "hydrogen_bonds_accepted": 0}, {"atoms": "Si2–F7", "group": "F", "length_ang": 1.62, "bond_order": 0.6, "charge": -0.6, "hydrogen_bonds_accepted": 0}]}], "barrier": {"at_25_C_kJ_per_mol": {"ωB97M-V": 48.3, "PBE0-D3(BJ)": 55.2, "r²SCAN-D4": 52.9, "LC-ωPBE-D3(BJ)": 74.0, "CCSD(T)": 51.4, "ωB97M-V in C-PCM": 44.3}, "range_over_the_methods_kJ_per_mol": 29.7, "that_range_as_percent_of_ωB97M-V's_barrier": 61, "by_ωB97M-V_it_runs": "from the separate reactants to saddle 2", "its_parts_by_ωB97M-V_kJ_per_mol": {"energy_in_a_vacuum": -100.8, "the_continuum": 99.0, "zero_point_energy": 5.4, "thermal_enthalpy": 1.6, "minus_T_times_entropy": 43.1}, "the_same_rise_by_the_structures'_B3LYP-D4_kJ_per_mol": 76.9}, "rates": [{"celsius": 25, "barrier_by_ωB97M-V_kJ_per_mol": 48.3, "log10_of_the_rate_per_second_with_1_mol_per_L_of_etchant": {"ωB97M-V": 4.3, "PBE0-D3(BJ)": 3.1, "r²SCAN-D4": 3.5, "LC-ωPBE-D3(BJ)": -0.2, "CCSD(T)": 3.8, "ωB97M-V in C-PCM": 5.0}, "log10_of_the_dilute_rate_constant_from_the_separate_reactants_by_ωB97M-V_L_per_mol_s": 4.3}, {"celsius": 80, "barrier_by_ωB97M-V_kJ_per_mol": 57.0, "log10_of_the_rate_per_second_with_1_mol_per_L_of_etchant": {"ωB97M-V": 4.4, "PBE0-D3(BJ)": 3.4, "r²SCAN-D4": 4.1, "LC-ωPBE-D3(BJ)": 0.6, "CCSD(T)": 4.0, "ωB97M-V in C-PCM": 4.8}}], "net_reaction": {"about": "That bond's reaction with the neutral reagent, between separate molecules in the continuum with no explicit water, each at 1 mol/L but for water, which is pure. Against eight measured equilibria, ωB97M-V's net reactions are 28 kJ/mol (109%) too favourable for the four in which HF replaces a borate's OH, and 6 (47%) off on average for the rest. Against the NBS tables (Wagman et al., J. Phys. Chem. Ref. Data 11, Suppl. 2, 1982), ωB97M-V in SMD hydrates a lone HF 14 kJ/mol (43%) too weakly, and a water 4 kJ/mol (16%) too strongly, which by itself makes the side with HF too high.", "smiles": "F + O[Si](O)(O)[SiH3] >> O[Si](O)(O)F + [SiH4]", "free_energy_at_25_C_kJ_per_mol": {"ωB97M-V": -163.8, "PBE0-D3(BJ)": -142.8, "r²SCAN-D4": -160.7, "LC-ωPBE-D3(BJ)": -148.9, "CCSD(T)": -160.9, "ωB97M-V in C-PCM": -165.5}, "energy_without_thermal_terms_by_ωB97M-V_kJ_per_mol": -155.5}, "other_saddles_or_held_points": {"about": "These are the structures' own B3LYP-D4 energies, with no thermal terms, above the reactants' complex. None is on the paths above.", "list": [{"between": ["the products' complex", "an intermediate with the bond broken and a new group on the centre"], "is_a_saddle": true, "energy_kJ_per_mol": 56.7, "changing_bonds_ang": ["Si–H 1.95", "F–H 1.08", "O–H 1.29", "O–H 1.15"]}]}, "starts_in_the_search": 8430, "series": ["Si–SiH₃, with OH or SiH₃ on the centre, in which what changes is the number of SiH₃ groups on the centre", "Si–SiH₃, with H or OH on the centre, in which what changes is the number of OH groups on the centre", "Si–SiH₃, with OH or F on the centre, in which what changes is the number of F groups on the centre", "M(OH)₃–M′H₃, in which what changes is the elements M and M′", "Si(OH)₃ bound to a larger piece of Si or SiGe, in which what changes is the group that leaves", "Si(OH)₃ bound to a substituted Si, in which what changes is the group that leaves", "Si(OH)₃ bound to a dopant, in which what changes is the group that leaves", "Si(OH)₃–SiH₃ with each etchant"], "structures_ang": {"the separate cluster": ["O -1.732 -1.015 0.006", "Si -0.203 -0.495 -0.323", "O 0.936 -1.598 0.124", "O -0.298 -0.325 -1.960", "Si 0.374 1.481 0.791", "H -1.951 -1.254 0.920", "H 0.886 -2.505 -0.220", "H 0.492 -0.037 -2.441", "H 0.319 1.281 2.263", "H -0.574 2.564 0.421", "H 1.750 1.904 0.418"], "the reactants' complex": ["O 1.698 -1.202 0.059", "Si 0.692 -0.658 -1.117", "O -0.774 -1.389 -1.122", "O 1.339 -1.140 -2.559", "Si 0.451 1.674 -0.969", "F -0.993 -0.037 2.860", "F 1.235 -0.363 2.475", "O -2.498 -0.480 0.718", "H 1.545 -0.889 0.992", "H 0.104 -0.195 2.674", "H 2.275 -0.949 -2.721", "H 1.762 2.357 -1.143", "H -0.476 2.181 -2.017", "H -0.097 2.065 0.358", "H -1.442 -1.068 -0.455", "H -2.859 0.377 0.443", "H -1.959 -0.285 1.525"], "saddle 1": ["O 0.846 -1.246 2.097", "Si -0.119 -1.167 0.738", "O -0.848 -2.688 0.834", "O -1.470 -0.208 0.903", "Si 0.869 -1.294 -1.368", "F -1.996 2.657 0.272", "F 0.988 0.751 0.535", "O 0.162 2.689 -0.795", "H 1.367 -0.433 2.191", "H -1.324 -2.885 1.656", "H -1.361 0.752 0.812", "H 2.354 -1.237 -1.276", "H 0.542 -2.552 -2.105", "H 0.427 -0.170 -2.238", "H 0.566 1.891 -0.305", "H -1.101 2.714 -0.225", "H 0.099 2.426 -1.726"], "intermediate 1": ["O 0.213 1.343 1.008", "Si -0.856 0.095 0.599", "O -0.751 0.545 -1.147", "O -2.493 0.483 0.570", "Si -0.052 -2.077 0.192", "F 1.169 0.316 -2.529", "F -0.971 -0.376 2.298", "O 2.624 1.436 -0.405", "H 0.381 1.395 1.961", "H -1.168 1.394 -1.367", "H -2.924 0.365 1.429", "H -1.058 -3.085 0.638", "H 0.275 -2.399 -1.225", "H 1.181 -2.338 0.989", "H 0.312 0.409 -1.914", "H 1.811 1.444 0.147", "H 2.307 1.051 -1.245"], "saddle 2": ["O 0.086 1.894 -0.250", "Si 0.970 0.516 -0.282", "O 1.949 0.268 -1.570", "O 0.284 -0.823 0.394", "Si -1.302 -0.232 -2.583", "F 0.178 1.244 3.991", "F 2.072 0.856 0.855", "O -0.052 -1.030 3.089", "H -0.661 1.880 -0.872", "H 0.641 -1.618 3.429", "H -0.442 -1.178 -0.151", "H -2.284 -1.388 -2.445", "H -2.301 0.844 -2.988", "H -0.779 -0.568 -3.974", "H 1.467 0.022 -2.377", "H 0.076 -1.008 2.108", "H 0.101 0.321 3.624"], "the products' complex": ["O 1.013 1.587 -0.170", "Si 1.901 0.249 0.059", "O 2.557 -0.269 -1.345", "O 1.133 -0.925 0.840", "Si -1.606 -1.212 -1.436", "F -0.541 -0.382 2.540", "F 3.227 0.674 0.887", "O -1.048 1.886 1.490", "H 0.224 1.751 0.426", "H -0.935 0.999 1.956", "H -1.443 -2.447 -0.632", "H -1.952 -0.075 -0.552", "H -0.346 -0.918 -2.162", "H -2.695 -1.412 -2.425", "H 1.960 -0.593 -2.035", "H -1.872 1.803 0.987", "H 0.423 -0.713 1.572"]}, "run_times": ["search by a learned potential (OrbMol-v2) plus a model of solvation, 2 runs (11 to 17 atoms): 36 to 1,082 s each on 16 vCPUs (AMD EPYC).", "convergence of saddles, with the descents to their ends, by B3LYP-D4 in C-PCM water, in PySCF, 4 runs (17 atoms): 254 to 702 s each on 8 vCPUs (AMD EPYC).", "relaxation of the lowest candidates by B3LYP-D4 in C-PCM water, in PySCF, 3 runs (17 atoms): 187 to 232 s each on 8 vCPUs (AMD EPYC, Intel Xeon).", "vibrations by B3LYP-D4 in C-PCM water, in PySCF, 5 runs (17 atoms): 172 to 273 s each on 16 vCPUs (AMD EPYC, Intel Xeon).", "relaxation of the lowest candidates by B3LYP-D4 in C-PCM water, in PySCF, 5 runs (2 to 11 atoms): 12 to 99 s each on 4 vCPUs (AMD EPYC).", "vibrations by B3LYP-D4 in C-PCM water, in PySCF, 5 runs (2 to 11 atoms): 7 to 167 s each on 4 vCPUs (AMD EPYC).", "search by a learned potential (OrbMol-v2) plus a model of solvation, 4 runs (2 to 8 atoms): 11 to 308 s each on 4 vCPUs (AMD EPYC).", "def2-TZVPD single points in PySCF, in four functionals in SMD water, and in ωB97M-V also in C-PCM and a vacuum, 10 runs (2 to 17 atoms): 11 to 342 s each on 4 vCPUs (AMD EPYC, Intel Xeon)."]}